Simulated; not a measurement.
{"formula": "CaSc2S4", "space_group": "Fd-3m", "property": "band gap", "method": {"name": "HSE06, without phonons or spin–orbit coupling, but for the values that name the coupling", "program": "dft", "known_error": "In our tests on 150 semiconductors to which it gave 1 to 4 eV, HSE06 missed the measured gap by 0.3 eV on average, and was up to about 1 eV too narrow in ionic ones."}, "structure": {"origin_choice": 2, "cell": {"a": 11.017}, "sites": [["Ca", "8a", 0.125, 0.125, 0.125], ["Sc", "16d", 0.5, 0.5, 0.5], ["S", "32e", 0.2643, 0.2643, 0.2643]], "relaxed_in": "r²SCAN", "starting_structure": "a guess, made by putting other elements into another crystal's structure, and relaxing or resizing it with learned potentials"}, "values": {"band_gap_eV": 3.06, "gap_type": "direct", "valence_top_at": "Γ", "conduction_bottom_at": "Γ", "least_direct_gap_eV": 3.06, "band_gap_with_spin_orbit_eV": 3.04}, "ground_state": {"method": "r²SCAN", "program": "dft", "energy_above_hull_meV_per_atom": 75, "band_gap_eV": 2.32, "magnetic_order": "none"}, "notes_on_the_results": {"notes": ["The gap with spin–orbit coupling is HSE06's, less the 0.02 eV that the coupling takes from the gap in r²SCAN on this structure.", "The remaining notes are on the crystal's structure and ground state.", "The crystal lies 75 meV per atom above another structure of this formula, a measured one (COD 2106988) in space group Pnma."]}, "run_times": {"this_property": ["HSE06 single point with band energies (14 atoms, 3×3×3 k-mesh, bands at 3 k-points): 13 s on 16 vCPUs (AMD EPYC).", "r²SCAN+SOC single point with band energies (14 atoms, 3×3×3 k-mesh, with a search for the band edges over many further k-points): 7 s on 16 vCPUs (Intel Xeon).", "Together these used 5.3 vCPU-minutes.", "Of these, the runs added for a study of the band edges with spin–orbit coupling (methods run: r²SCAN+SOC) used 1.9 vCPU-minutes.", "A calculation may also rest on runs that weren't added for it."]}}